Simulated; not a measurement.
{"formula": "Ag6TaNbS8", "space_group": "P-4m2", "property": "lattice thermal conductivity", "of": {"temperature_K": 600}, "method": {"name": "the phonons' Boltzmann equation with three-phonon, four-phonon and isotope scattering, and wave-like tunnelling between branches, on forces from r²SCAN+rVV10", "program": "The DFT code, phono3py 4.13 and FourPhonon 1.3, with our own scripts for the force constants", "known_error": "In our tests near 300 K, some in PBEsol, crystals that were too anharmonic for this method or had imaginary modes came out at 0.3 to 4 times the measured value."}, "notes": ["Ta and Nb are ordered here on sites with like surroundings, over which a real sample may mix them at random. The conductivity is the ordered model's. Scattering by disorder is left out, so the disordered alloy's may be several times lower, above all where it mixes unlike masses.", "An element's sites are numbered in the order in which the structure lists them.", "Wavevectors q are in the reciprocal axes of the conventional cell.", "The values leave out spin–orbit coupling.", "The remaining notes are on the crystal's structure and ground state.", "r²SCAN+rVV10 puts Cu's and Ag's filled d levels too high, so such a compound's gap is typically 0.6 to 1.1 eV too narrow, and can close."], "caution": "Some of these results are doubtful; see the notes after them.", "values": {"conductivity_W_per_m_K": null}, "structure": {"cell": {"a": 8.489, "c": 6}, "sites": [["Ag", "1a", 0, 0, 0], ["Ag", "1b", 0.5, 0.5, 0], ["Ag", "4i", 0.2488, 0.2488, 0.5], ["Ta", "1c", 0.5, 0.5, 0.5], ["Nb", "1d", 0, 0, 0.5], ["S", "4j", 0.2253, 0, 0.2743], ["S", "4k", 0.2756, 0.5, 0.2762]], "relaxed_in": "r²SCAN+rVV10", "starting_structure": "a guess, made by putting other elements into another crystal's structure, and relaxing or resizing it with learned potentials"}, "ground_state": {"method": "r²SCAN+rVV10", "program": "dft", "energy_above_hull_meV_per_atom": 37, "magnetic_order": "none"}, "notes_on_the_results": {"notes": ["The conductivity isn't settled, since at 600 K the calculated widths of its phonons are on average 11.2% of their frequencies, and we trust this perturbation theory only up to 8%. Without four-phonon scattering, whose calculated rates are unsure once they are so high, the mean width would be 6.3%. The fitted force constants give no imaginary phonon.", "The solution itself came to 0.70 W/(m K), as a mean over directions. That and the figures below may be far off, and count as no values. In our tests, crystals that were too anharmonic mostly came out at 0.4 to 0.9 times their measured conductivities, but CuI at 4 times. The force constants were fitted to the forces in 86 randomly displaced supercells, with Born charges found by perturbation theory with r²SCAN.", "By direction, the solution came to 0.69 W/(m K) in the plane of a and b, and 0.72 along c.", "The heat capacity is 1.50 MJ/(m³ K). In displacements as large as classical thermal motion's, the cubic forces are 29% of the harmonic ones. The strongest bonds set that figure, which says little of a loosely held atom. Over all the modes, most of which carry little heat, the phonons' widths are on average 11.2% of their frequencies, and would be 6.3% without four-phonon scattering. Four-phonon collisions make 50% of the scattering of those that carry the heat.", "Half of the heat is carried by phonons below 22 cm⁻¹, and nine tenths below 45, in a spectrum that reaches 397 and whose widest gap runs from 274 to 373. Half is carried by free paths of over 19 nm, in modes that hold 0.57% of the heat capacity. Half is carried by phonons that are faster than 1.6 km/s, and half by those that live longer than 8.5 ps. These medians follow whichever modes still carry the heat, so more scattering can raise them.", "By frequency, in steps of 10 cm⁻¹ from zero, the shares of the heat are 9, 32, 37, 8, 7 and 5%, with 2% above 60. By branch, counted from the lowest at each wavevector, the first 6 carry 29, 17, 11, 24, 4 and 1%, and the other 42 together 14%.", "These are the 8 modes with the largest shares of the heat on this mesh of 441 wavevectors, each with its number of equivalent wavevectors, its frequency, speed and lifetime, and their joint share: branch 4 at q = (1/7, 0, 1/9), ×8, 24 cm⁻¹, 2.8 km/s, 16 ps, 6.7%; branch 4 at q = (1/7, 0, 0), ×4, 17 cm⁻¹, 2.9 km/s, 28 ps, 6.5%; branch 1 at q = (1/7, 0, 1/9), ×8, 14 cm⁻¹, 1.9 km/s, 28 ps, 5.4%; branch 1 at q = (2/7, 1/7, 1/9), ×16, 19 cm⁻¹, 1.7 km/s, 16 ps, 3.5%; branch 1 at q = (1/7, 0, 0), ×4, 7 cm⁻¹, 1.2 km/s, 92 ps, 3.5%; branch 4 at q = (0, 0, 1/9), ×2, 22 cm⁻¹, 3.3 km/s, 18 ps, 3.2%; branch 2 at q = (1/7, 0, 0), ×4, 13 cm⁻¹, 2.2 km/s, 23 ps, 3.1%; branch 4 at q = (1/7, 1/7, 1/9), ×8, 29 cm⁻¹, 2.7 km/s, 7.4 ps, 2.4%. The modes nearest Γ also stand for the longer waves that the mesh misses, so their shares, and those of the lowest frequencies, depend on the mesh. The four-phonon rates are sampled at random, so the lifetime and share of a mode that is scattered mostly that way can be far off.", "It would be 101% higher without four-phonon scattering, the same with one isotope of each element, and 1% lower by relaxation times, which treat every collision as resisting the flow. The rise without four-phonon scattering is more than those collisions' share suggests, partly since it rests on modes with little other scattering, which are sampled coarsely. Tunnelling between modes gives 23% of it, or 0.16 W/(m K), which is left out of the shares of the heat above. Our own correction for the longest sound waves, which phono3py's mesh samples poorly, gives 13% of the conductivity. In grains of 100 nm, whose walls scatter every phonon, it is 0.58 W/(m K), or 83% as much. That includes 0.16 W/(m K) of tunnelling, which was calculated again with the walls' scattering added to the modes' widths. Of the heat in those grains, tunnelling aside, half is carried below 24 cm⁻¹ and nine tenths below 48, and the lowest three branches carry 56%. With tunnelling, the conductivity within such a grain is 0.57 W/(m K) along a, 0.57 along b and 0.59 along c. Tunnelling isn't calculated again for the mean values without four-phonon scattering and with one isotope of each element, but is held at 0.16 W/(m K).", "By the fitted force constants, the lowest optical mode at Γ is 12 cm⁻¹, moving the atoms mostly perpendicular to c, with 85% of its kinetic energy on Ag (85% on Ag3) and 15% on S; and the lowest mode of the waves that double the cell, at A, is 12 cm⁻¹, with 85% of its kinetic energy on Ag (42% on Ag3 and 22% on Ag2) and 15% on S. Under 40 cm⁻¹ the fit can be off by tens of cm⁻¹, and can hide a weak instability. A mode can be low because its atoms are heavy, so these shares needn't show which atom is held most loosely.", "At 600 K its phonons are strongly damped. Heat then also shifts their frequencies, which is left out, and can change the value by a third or more.", "In its harmonic spectrum, by frozen waves, a mode at Γ or on the zone's boundary is too soft, beside the calculation's noise, to be sure of its frequency or that it's real."]}, "run_times": {"this_property": ["Drawing of randomly displaced supercells: 1 s on 4 vCPUs (Intel Xeon).", "r²SCAN+rVV10 single point, 90 runs: from 9 s (48 atoms, 6 k-points) to 39 s (80 atoms, 9 k-points) on 16 vCPUs, summing to 26 min.", "r²SCAN DFPT permittivity and Born charges with their ground state (16 atoms, 54 k-points, further k-points of its own for the field's response): 19 s on 16 vCPUs (AMD EPYC).", "phono3py and FourPhonon, phonon Boltzmann transport with three-phonon scattering and randomly sampled four-phonon processes, after a fit of force constants to given forces (16 atoms, 441 three-phonon q-points): 3.7 min on 16 vCPUs (Intel Xeon).", "Together these used 7.9 vCPU-hours."]}}